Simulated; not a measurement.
{"formula": "InAlN2", "space_group": "Pna2_1", "property": "point defect", "of": {"defect": "interstitial Al"}, "method": {"name": "r²SCAN supercell at one k-point, searched from several starting structures in PBEsol, corrected for its size, and set against HSE06's band edges", "program": "VASP 6.6.1, with our DFT code for the band edges and the permittivity, and pydefect 0.10.1 for the correction", "known_error": "This sort of defect wasn't checked systematically, but donors' levels deeper than 0.1 eV were 0.4 eV from measured ones on average, and anion vacancies' 0.6 eV; formation energies were 0.5 eV off for Schottky and Frenkel pairs, nearly all in halides, and a like calculation of neutral oxygen vacancies was 0.8 eV off."}, "notes": ["Charges from +3 to +1 were calculated, in a supercell of 64 atoms whose images lie 10.3 Å apart. There, at one mean-value k-point, away from Γ, VASP relaxed ten defect structures with PBEsol, and then, with r²SCAN, the best at each charge that the defect held. A relaxation stops, often at its first step in the second functional, once it is predicted to gain under 4 meV more in the first or 8 meV in the second, and that gain is counted. One that runs out of steps may have up to 50 meV left. The size correction (after Kumagai and Oba) uses a static permittivity of 9.7 to 11.2 by axis.", "By these energies the crystal can't form from N₂ at 1000 K and 1 bar (−1.03 eV for N), so, of the growths that its competing phases allow, the one that needs the least of that gas is taken, whether or not it is the best. These energies put the crystal 14 meV per atom above its competing phases of other formulas, which is within the functional's error, so it is taken as level with them, which narrows the chemical potentials' range or fixes them. From its element at 0 K, whatever else that would form, it costs 3.06 eV less.", "The remaining notes are on the crystal's structure and ground state.", "The gap in r²SCAN is typically 20 to 30% too narrow, by our tests."], "caution": "Some of these results are doubtful; see the notes after them.", "values": {"host_band_gap_eV": 2.78, "stable_charges": [3, 2, 1, 0], "further_charges_may_be_stable": true, "transition_levels": [{"charges": "+3/+2", "above_valence_band_eV": 2.34, "below_conduction_band_eV": 0.44}, {"charges": "+2/+1", "above_valence_band_eV": 2.62, "below_conduction_band_eV": 0.15}, {"charges": "+1/0", "above_valence_band_eV": 2.75, "below_conduction_band_eV": 0.03, "kind": "shallow donor"}], "formation_energy_with_fermi_level_at_valence_band_top_eV": {"+3": 0.23, "+2": 2.57, "+1": 5.2, "0": 7.95}, "formation_energy_with_fermi_level_in_mid_gap_eV": 4.4, "growth_for_these_energies": {"chemical_potentials_from_elements_at_0_K_eV": {"Al": -3.06}, "in_equilibrium_with": ["the phases into which the crystal would decompose, in its place", "elemental In", "solid AlN from the Materials Project"]}, "unpaired_electrons": {"+3": 0, "+2": 1, "+1": 0}, "capture_of_a_carrier": {"charge_before": 2, "captures": "hole", "zero_phonon_line_eV": 2.34, "relaxation_energy_eV": 0.88, "mean_phonon_energy_meV": null, "huang_rhys_factor": null, "classical_barrier_to_nonradiative_capture_eV": null, "emission_peak_if_radiative_eV": 1.46, "emission_width_at_300_K_eV": 0.57}}, "structure": {"cell": {"a": 5.714, "b": 6.646, "c": 5.359}, "sites": [["In", "4a", 0.0908, 0.1235, 0], ["Al", "4a", 0.0761, 0.6256, 0.0028], ["N", "4a", 0.0596, 0.6032, 0.3545], ["N", "4a", 0.1042, 0.147, 0.4061]], "relaxed_in": "r²SCAN", "starting_structure": "a calculated one from the Materials Project"}, "ground_state": {"method": "r²SCAN", "program": "our DFT code", "energy_above_hull_meV_per_atom": 14, "magnetic_order": "none"}, "notes_on_the_results": {"notes": ["Aligned by the mean electrostatic potential, HSE06's valence-band top lies 0.59 eV below r²SCAN's, and its conduction-band bottom 0.12 eV above r²SCAN's, whose gap is 2.07 eV with the supercell's settings. Unless it is said below, a deep level stays put while those edges move, so its depth changes by that edge's shift.", "The level (+1/0) is shallow: no supercell had that charge, and a hydrogen-like model with a calculated band mass of 0.23 free-electron masses binds it by roughly 0.03 eV.", "At a charge of +3, it has 4 N at 1.92 to 2.32 Å. At a charge of +2, with one unpaired electron and 72% of the atoms' spin on one Al and five N, it has 3 N at 1.86 to 1.89 Å. At a charge of +1, it has 3 N at 1.89 Å.", "At a charge of +2 the defect can capture a hole from the valence-band top, which frees 2.34 eV. The atoms then rearrange, by 19.7 amu^½ Å in mass-weighted distance, and give 0.88 eV to phonons, so the emission peaks at 1.46 eV. Of that relaxation, 0.17 eV is the correction for the cell's size, mostly for the ions' polarisation beyond it. The motion and its forces are only those within the cell. An atom moves by 1.5 Å or more, so that distance is too long if a like site lies nearer. By the forces that set off that motion, the phonons' mean energy is 50 meV, and so the Huang–Rhys factor is 18. That makes the band 0.50 eV wide at half its height in the cold, and 0.57 eV at 300 K. The two states' parabolas cross 0.60 eV up, which is the classical barrier to capture without light. Any error in HSE06's gap passes into these energies. One pair of parabolas doesn't describe so long a move, so the phonons' energy, the Huang–Rhys factor and the barrier can't be trusted. In our tests in GaN, this method's emission peaks were 0.15 to 0.9 eV too low.", "No run was made at a charge of 0, so a deeper state there isn't ruled out. No run was made at a negative charge, since the search stops where PBEsol shows no level of the defect's own for more electrons, so such a state isn't ruled out.", "The size correction reaches 2.4 eV, so the energy at a charge of +3 is less sure. Each charge's spin was chosen in PBEsol, at a k-point that splits degenerate levels, so a higher one may be the true one. Only its likeliest places were calculated, so a lower one may have been missed. Only the nearest neighbours are listed, so longer bonds may be left out. HSE06 often makes so wide a gap too narrow, by a few tenths of an eV or, in the widest, by over 2 eV, so levels may lie further from one edge or both than is given, and one just inside the true gap may be missed. The edges' error also passes into the formation energies of charged states, and of those with a shallow or localised carrier."]}, "run_times": {"this_property": ["Our DFT code, r²SCAN single point (16 atoms, 48 k-points): 12 s on 4 vCPUs (Intel Xeon 6975P-C).", "Our DFT code, HSE06 single point with band energies (16 atoms, 54 k-points, bands at 2 k-points): 54 s on 16 vCPUs (AMD EPYC).", "Our DFT code, r²SCAN single point with band energies (16 atoms, 108 k-points, bands at 4 k-points): 10 s on 4 vCPUs (AMD EPYC 9R45).", "Our DFT code, r²SCAN DFPT Γ-point phonons, permittivity and Born charges with their ground state (16 atoms, 72 k-points, further k-points of its own for the field's response): 5 s on one H100 GPU.", "pydefect, finite-size charge corrections, 15 runs: 2 to 3 s each on 4 vCPUs (AMD EPYC), summing to 31 s.", "Its runs, timed or not, include those on the perfect crystal, and any on an element, but not those behind its hull of competing phases."]}}